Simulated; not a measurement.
{"formula": "Li2V6O15", "space_group": "C2/m", "property": "relaxed structure and formation energy", "method": {"name": "r²SCAN+U (U = 1 eV on V)", "program": "dft", "known_error": "On oxides and halides with a U in our tests, it missed measured formation enthalpies by 0.03 eV per atom and volumes by 1% on average. Its competing phases and elements may have used any of our builds. Put on one zero, their energies agreed within 0.13 meV per atom in nine of ten, but about one magnetic run in fifty ended in another state."}, "notes": ["A learned potential took the relaxation's first steps, and DFT finished it. No distortion of lower symmetry was looked for, except any that an order of spins or orbitals brings, so the crystal may be unstable against one.", "The hull is built from a list of measured and predicted phases of these elements, in the same method. Most of those were relaxed by a learned potential and then loosely by DFT, which in a few left the potential's cell as it was.", "The energies of the metals with a U, and of O₂, F₂ and Cl₂, each have a shift that is fitted to measured formation enthalpies.", "The states at the Fermi level are averaged over about 0.1 eV.", "A label such as V1 counts that element's sites, in the structure's order.", "The formation energy is relative to bcc Li, V's fitted energy and O₂'s fitted energy.", "r²SCAN+U can choose the wrong magnetic order, or give one to a crystal that really has none.", "A U can give moments to a compound with one d electron that really has none, as it does the metal SrVO₃, and VO₂, whose ions really pair."], "caution": "Some of these results are doubtful; see the notes after them.", "structure": {"cell": {"a": 15.601, "b": 3.577, "c": 10.147, "beta": 113.12}, "sites": [["Li", "4i", 0.0187, 0, 0.3358], ["V", "4i", 0.1204, 0, 0.1117], ["V", "4i", 0.2905, 0, 0.4151], ["V", "4i", 0.3412, 0, 0.1104], ["O", "2a", 0, 0, 0], ["O", "4i", 0.1176, 0, 0.2699], ["O", "4i", 0.1839, 0, 0.9443], ["O", "4i", 0.2409, 0, 0.5706], ["O", "4i", 0.2702, 0, 0.2294], ["O", "4i", 0.365, 0, 0.9318], ["O", "4i", 0.4019, 0, 0.4959], ["O", "4i", 0.4451, 0, 0.2373]], "relaxed_in": "r²SCAN+U (U = 1 eV on V)", "before_relaxation": {"source": "a calculated one from the Alexandria database", "space_group": "C2/m", "cell": {"a": 15.794, "b": 3.667, "c": 10.391, "beta": 113.28}, "sites": [["Li", "4i", 0.0107, 0, 0.32], ["V", "4i", 0.122, 0, 0.111], ["V", "4i", 0.2886, 0, 0.4142], ["V", "4i", 0.3385, 0, 0.1052], ["O", "2a", 0, 0, 0], ["O", "4i", 0.1177, 0, 0.2686], ["O", "4i", 0.1855, 0, 0.9566], ["O", "4i", 0.2407, 0, 0.569], ["O", "4i", 0.2678, 0, 0.2299], ["O", "4i", 0.3662, 0, 0.9286], ["O", "4i", 0.4008, 0, 0.4934], ["O", "4i", 0.4438, 0, 0.236]]}}, "values": {"formation_energy_eV_per_atom": -2.381, "energy_above_hull_meV_per_atom": 29, "band_gap_eV": 0.0, "states_at_fermi_level_per_eV_per_atom": 0.12, "unenhanced_sommerfeld_coefficient_mJ_per_K2_per_mol_of_atoms": 0.29, "density_g_per_cm3": 3.57, "volume_Å3_per_atom": 11.32, "magnetic_order": "ferromagnetic", "kind_of_order_is_decided_in_this_method": false, "net_moment_μB_per_formula_unit": 2.0, "dimensions_of_bonding": 3, "is_polar": false, "nearest_neighbours_Å": {"V–O": 1.6, "Li–O": 1.91}, "neighbours": {"Li": "5 O (1 at 1.91, 2 at 2.15 and 2 at 2.45 Å) [distorted LiO₅ square pyramid]", "V1": "6 O (4 at 1.62 to 1.88 and 2 at 2.17 to 2.28 Å) [VO₆ octahedron, uneven bonds, angles 72 to 107°]", "V2": "5 O at 1.60 to 2.01 Å [distorted VO₅ square pyramid; 1 more O at 2.52 Å]", "V3": "6 O (1 at 1.63, 4 at 1.87 to 1.99 and 1 at 2.37 Å) [VO₆ octahedron, uneven bonds, angles 76 to 105°]", "O1": "2 V at 1.77 Å (180° apart)", "O2": "1 V at 1.62 Å and 1 Li at 1.91 Å", "O3": "4 V (2 at 1.87, 1 at 2.28 and 1 at 2.37 Å, the nearest two 146° apart)", "O4 and O6": "3 V at 1.88 to 2.01 Å", "O5": "3 V (1 at 1.78, 1 at 1.93 and 1 at 2.17 Å, the nearest two 139° apart)", "O7": "1 V at 1.60 Å and 2 Li at 2.45 Å", "O8": "1 V at 1.63 Å and 2 Li at 2.15 Å"}, "shortest_distances_of_other_pairs_Å": {"V–V": 3.08, "Li–V": 3.24, "Li–Li": 3.58}, "lowest_mixture_of_other_formulas": [{"formula": "LiV2O5", "space_group": "Pnma", "share_of_atoms": 0.696, "formation_energy_eV_per_atom": -2.46, "structure_is_from": "the Materials Project"}, {"formula": "V2O5", "space_group": "P4/n", "share_of_atoms": 0.304, "formation_energy_eV_per_atom": -2.296, "structure_is_from": "our own calculations"}], "energy_above_that_mixture_meV_per_atom": 29}, "measured": ["Measured: volume 11.55 Å³/atom (diffraction)."], "notes_on_the_results": {"notes": ["Through its 5 O, Li shares edges with 2 Li, and corners with 5 V. Through its 6 O, V1 shares edges with 3 V, and corners with 1 Li and 4 V (V–O–V 107 to 180°). Through its 5 O, V2 shares edges with 2 V, and corners with 2 Li and 4 V (V–O–V 107 to 145°). Through its 6 O, V3 shares edges with 5 V, and corners with 2 Li and 3 V (V–O–V 139 to 146°).", "Another structure of this formula, one from the Materials Project in space group C2/m too but with its atoms arranged differently, lies 6 meV per atom below the crystal. That structure has a formation energy of −2.387 eV per atom and 11.6 Å³ per atom, and is listed with 23 atoms in its primitive cell. On its own mesh of k-points, that structure's gap is zero in r²SCAN+U (a full calculation may find another magnetic order, and a gap that differs by about 1 eV).", "The V₂O₅ in the mixture lies 11 meV per atom below a measured form, which is in space group Pmmn (COD 2020756).", "The magnetic order is undecided, since the lowest states are too close to rank with confidence.", "Occupations of the d shells' natural orbitals, out of 1 for each spin, with U = 1 eV on V: V1, majority 0.53, 0.38, 0.32, 0.31, 0.29 and minority 0.36, 0.30, 0.28, 0.25, 0.18; V2, majority 0.39, 0.38, 0.33, 0.32, 0.30 and minority 0.38, 0.32, 0.30, 0.29, 0.20; V3, majority 0.70, 0.38, 0.31, 0.29, 0.28 and minority 0.34, 0.29, 0.25 × 2, 0.13.", "The electrons with a U may settle in several states, and this is the lowest that a search found in this cell.", "Its Fermi level lies about 1.1 eV above a gap of about 0.9 eV, with 2 electrons between them for every 23 atoms.", "The crystal comes out as a metal with its U, which suits insulators: a U favours moments, and an order of charges or orbitals that would open a gap can be missed."]}, "run_times": {"relaxation_and_ground_state": ["The learned potential PET-OMat, first guess at the structure, which DFT may not use (23 atoms): 8 s on 4 vCPUs (Intel Xeon).", "r²SCAN+U single point, 26 runs: from 6 s (23 atoms, 108 k-points, light settings) to 5.0 min (46 atoms, 324 k-points, spin-polarised) on 16 vCPUs (Intel Xeon), summing to 24 min.", "r²SCAN+U single point, 2 runs (23 atoms, 24 k-points, spin-polarised, light settings): 25 to 29 s each on 4 vCPUs (Intel Xeon).", "r²SCAN+U search for the lowest filling of the orbitals, 2 runs (23 atoms, 15 k-points, spin-polarised, light settings): 33 s to 6.6 min each on 4 vCPUs (Intel Xeon).", "r²SCAN+U relaxation, 3 runs (spin-polarised): from 71 s (23 atoms, 144 k-points, 9 steps) to 5.3 min (46 atoms, 90 k-points, 13 steps) on 16 vCPUs (Intel Xeon), summing to 7.8 min.", "r²SCAN+U single point (46 atoms, 60 k-points, spin-polarised, light settings): 2.6 min on 16 vCPUs (Intel Xeon).", "r²SCAN+U single point with band energies, 2 runs (23 atoms, 648 k-points, spin-polarised): 2.0 min (bands at 50 k-points) and 2.9 min (bands at 268 k-points) on 16 vCPUs (Intel Xeon).", "Together these used 11 vCPU-hours."]}}